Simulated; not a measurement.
{"formula": "BaMg5As4", "space_group": "P-3m1", "property": "point defect", "of": {"defect": "Al on Mg's site", "site": ["Mg", "2d", "1/3", "2/3", 0.2051]}, "method": {"name": "DD-RSH-CAM supercell at one k-point, with the atoms held where r²SCAN left them after a search in PBEsol, and corrected for its size", "program": "VASP 6.6.1, with our DFT code for the band gap and the permittivities, and pydefect 0.10.1 for the correction", "known_error": "Seventeen donors' levels were 0.19 eV from measured ones on average, but the six deeper than 0.1 eV were 0.4 off and the worst 1.7."}, "notes": ["Charges from +1 to −1 were calculated, in a supercell of 70 atoms whose images lie 11.6 Å apart. There, at one mean-value k-point, away from Γ, VASP relaxed twelve defect structures with PBEsol, and then, with r²SCAN, the best at each charge that the defect held. A relaxation stops, often at its first step in the second functional, once it is predicted to gain under 4 meV more in the first or 8 meV in the second, and that gain is counted. One that runs out of steps may have up to 50 meV left. The size correction (after Kumagai and Oba) uses a static permittivity of 19.5 to 19.7 by axis. Of three sites it is on the one that is lowest at a charge of +1, by 0.17 and 1.25 eV in PBEsol. Its other charges were started only there, and on another site its levels may differ.", "Only the nearest neighbours are listed, so longer bonds may be left out.", "A shallow level's depth isn't the hybrid's own, since the model takes its mass and permittivity from the study in r²SCAN.", "The remaining notes are on the crystal's structure and ground state.", "The gap in r²SCAN is typically 20 to 30% too narrow, by our tests."], "caution": "Some of these results are doubtful; see the notes after them.", "structure": {"cell": {"a": 4.373, "c": 14.499}, "sites": [["Ba", "1a", 0, 0, 0], ["Mg", "1b", 0, 0, 0.5], ["Mg", "2d", "1/3", "2/3", 0.2051], ["Mg", "2d", "1/3", "2/3", 0.6627], ["As", "2d", "1/3", "2/3", 0.3931], ["As", "2d", "1/3", "2/3", 0.8507]], "relaxed_in": "r²SCAN", "starting_structure": "a calculated one, made by putting other elements into a structure from the Materials Project or the Crystallography Open Database and relaxing it with the learned potential PET-OMat"}, "values": {"host_band_gap_eV": 1.48, "stable_charges": [1, 0], "transition_levels": [{"charges": "+1/0", "above_valence_band_eV": 1.47, "below_conduction_band_eV": 0.02, "kind": "shallow donor"}]}, "ground_state": {"method": "r²SCAN", "program": "our DFT code", "energy_above_hull_meV_per_atom": 27, "magnetic_order": "none"}, "notes_on_the_results": {"notes": ["VASP then ran DD-RSH-CAM on two of the defect's structures and on the perfect cell, with the atoms held. Those are the states that were stable in r²SCAN or might become so, and the hybrid hasn't tested any other charge. The valence-band top is the perfect cell's highest level, moved by r²SCAN's step from its k-point to the true top, and the gap of 1.5 eV is DD-RSH-CAM's by our DFT code. DD-RSH-CAM's share of exact exchange falls from 100% at short range to 12% at long range, which is the inverse of the crystal's electronic permittivity, and is half way between at 0.4 Å.", "As the Fermi level rises through the gap, the defect's charge goes from +1 to 0. (+1/0) is shallow: no deeper state of its electron was found, and a hydrogen-like model with a calculated band mass of 0.44 free-electron masses binds it by roughly 0.016 eV. No negative state was found to be stable in the gap.", "Counting from the valence-band top, the study from r²SCAN's energies, in HSE06's gap of 1.4 eV, has (+1/0) shallow, about 0.016 eV from the conduction-band bottom by a hydrogen-like model.", "At a charge of +1, it has 4 As at 2.54 Å and 3 Mg at 3.19 Å, where Mg had 4 As at 2.65 to 2.73 Å and 3 Mg at 3.17 Å.", "In DD-RSH-CAM some of the charge is in a band at a charge of 0, so that state is left out.", "At a charge of −1 the extra electrons spread widely from each of the search's usual starting structures that settled in PBEsol, whose conduction band lies too low. So four distorted starting structures were relaxed again at a k-point where that band lies 0.54 eV higher. None gave a settled structure with those electrons localised in the gap. A DX centre isn't ruled out.", "These further numbers aren't settled. A state at a charge of 0 isn't counted, since some of the charge is in a band. If it is counted, then by DD-RSH-CAM's own states, at +1 and 0, (+1/0) lies 0.11 eV below the conduction-band bottom. The energy of so spread an electron depends on the cell. At its one k-point, the perfect crystal's lowest empty level lies 0.21 eV above the conduction-band bottom, and the electron gains up to 0.18 eV by exchange with itself."]}, "run_times": {"this_property": ["Our DFT code, r²SCAN DFPT permittivity and Born charges with their ground state (10 atoms, 72 k-points, 300-point k-mesh for the density and further k-points of its own for the field's response): 36 s on 16 vCPUs (AMD EPYC).", "Our DFT code, RPA@r²SCAN dielectric matrix at one q-point with its ground state (10 atoms, 4 k-points, 1,002 empty bands, 150 eV screening cutoff): 27 s on 16 vCPUs (AMD EPYC).", "Our DFT code, DD-RSH-CAM single point (10 atoms, 72 k-points): 38 s on 16 vCPUs (Intel Xeon).", "Our DFT code, DD-RSH-CAM's screened stand-in single point with band energies (10 atoms, 72 k-points, bands at 1 k-point): 56 s on 16 vCPUs (AMD EPYC).", "Our DFT code, r²SCAN single point (10 atoms, 54 k-points): 6 s on 4 vCPUs (AMD EPYC).", "Our DFT code, HSE06 single point with band energies (10 atoms, 72 k-points, bands at 1 k-point): 47 s on 16 vCPUs (AMD EPYC).", "Our DFT code, r²SCAN single point with band energies (10 atoms, 98 k-points, bands at 4 k-points): 7 s on 4 vCPUs (AMD EPYC).", "Our DFT code, r²SCAN DFPT Γ-point phonons, permittivity and Born charges with their ground state (10 atoms, 72 k-points, 300-point k-mesh for the density and further k-points of its own for the field's response): 47 s on 16 vCPUs (AMD EPYC).", "pydefect, finite-size charge corrections, 12 runs: 2 to 3 s each on 4 vCPUs, summing to 27 s.", "Its runs, timed or not, include those on the perfect crystal, and the semilocal search for the defect's structures."]}}